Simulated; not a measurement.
{"step": "Al(C2H5)3* → Al(C2H5)2* + C2H5*", "covered_by": "hfac*, 2 in the cell, or 1.1 a nm²", "abbreviations": {"hfac": "hexafluoroacetylacetonate, C5HO2F6"}, "face": "θ-CuAl₂(001)", "about": "Part of a network of reactions for the thermal atomic layer deposition of CuAl2 on itself. The slab was cut from the crystal at rev-vdW-DF2's lattice (a = 6.044, c = 4.870 Å), and is 7.1 Å thick, with its lowest 55% of atoms held and Al outermost. In rev-vdW-DF2 it had the lowest surface energy of 29 endings of 9 low-index faces that aren't polar, each in its smallest cell, at chemical potentials midway between those of the film's equilibria with its two neighbouring solids. In rev-vdW-DF2's tests of this slab with Cl, CO and an adatom, a finer k-mesh than the energies' moved an energy of adsorption by up to 0.07 eV (5.8%), a wider cell (where the site was the same) by 0.02 eV (1.8%), and more held layers by 0.10 eV (8.0%), where the percentages are of those energies' mean size. The film is taken to be this form of the crystal, though it may grow in another, or be amorphous.", "method": "Plane-wave PAW DFT in our DFT code. rev-vdW-DF2 made the structures and vibrations, from starts that learned potentials proposed, and r²SCAN+rVV10, optB88-vdW and RPBE are single points on those structures. optB88-vdW is close kin to rev-vdW-DF2, so their agreement shows little. RPBE has no dispersion, so it binds large fragments too weakly, to the slab and to each other. A star marks what is adsorbed. Energies are electronic, with no zero-point energy unless they say so. PET-MAD ran with D3 dispersion. The slab is Al80Cu30, with its lowest 60 atoms held, in a cell of 1.83 nm² by 25 Å, with a dipole correction. Its k-mesh is 2×2 shifted for structures and 3×3 for energies, which are extrapolated from a Gaussian smearing of 0.2 eV. Each energy had a search for lower electronic states. rev-vdW-DF2's also tested for a magnet, and the other methods have spin only where it found one. In a bond or a structure the slab's atoms are marked (s) and the layer's (l), and z is from the slab's highest atom under the layer alone. Atoms count as bonded within 1.22 times the sum of their covalent radii plus 0.1 Å, and hollows of different stacking aren't told apart. Wavenumbers are with the slab held still, so by the reduced mass the stretch of a bond to one of its atoms is too low, by up to about half where that atom is much the lighter. The layer is held still too, so the stretch of a heavy atom's bond to one of its light atoms can be several times too low. The layer's copies are spectators, and whatever the equation names is added to them. Every structure has that same count, which stay whole on the slab but are arranged anew, and its energy is taken against the layer alone, as its own search arranged it, which needn't be the lowest way. What is added can squeeze the spectators into the rest of a small cell, which can cost more than on a wide face at this coverage. Only a metal atom that is added, bare or in a complex, may bond to spectators, and not if one of its ligands is their like. Any other bond to one counts as another species, and so as another step. Whether such a layer would form, or last at a process's temperature, isn't tested here. Each reactant and product is at its lowest found, in a cell of its own with the whole layer. But Al(C2H5)3* was sought by landing the free molecule, so a lower form may lie behind a barrier. A path may pass through such a form, and the values still count from the given one.", "the_layer_alone_in_rev-vdW-DF2": {"copies_by_their_bonds": {"C to 1 Al; O to 1 Al; O to 2 Al": 2}}, "search": "The learned potential PET-MAD began 18 scans and 40 guesses with the bonds half made, tried tops in 64 further arrangements of the spectators, and refined the lowest. DFT tried 3 of its lowest paths, and a lower one may exist. Moves between sites, of the spectators too, are taken to be faster than the step.", "known_errors": ["Against 15 barriers of small molecules on Ru, Rh, Ir and NiAl, derived from measurements (three are those of functionals that match molecular beams, one of them RPBE), the mean absolute error was 0.41 eV (46% of the mean size) in rev-vdW-DF2, 0.50 (55%) in r²SCAN+rVV10, 0.35 (39%) in optB88-vdW and 0.16 (18%) in RPBE. On average rev-vdW-DF2 put the 7 from the gas 0.56 eV (77%) too low, the 5 splittings on the surface 0.29 eV (31%) too low and the 3 recombinations 0.28 eV (22%) too high. In rev-vdW-DF2, 29 differences between them of over 0.2 eV (0.87 on average) were 58% off, and 86% had the right sign. So rev-vdW-DF2 missed our pass mark (0.2 eV and 25%, with differences under 50% off and 85% right in sign). RPBE met it. Trends between faces are barely tested. No measured case had a halogen, a precursor or a large ligand, or was on Mo or a silicide.", "In all 26 whole reactions that were checked against tabulated enthalpies (of metal halides, carbonyls and RuO₄), all four methods put the way from the gaseous precursor to the film too far uphill, by a mean 1.6 to 1.9 eV a molecule (47% to 57% of the mean size). Their spread doesn't show this error, and how it's shared among the steps is unknown.", "That check is of clean faces. Among spectators only two values were checked, water's binding among O on Ru and CO's barrier to burning among O on Rh (with 0.44 of a layer, against the measured 0.5), and the mean absolute error was 0.18 eV (20% of the mean size) in rev-vdW-DF2, 0.33 (37%) in r²SCAN+rVV10, 0.18 (21%) in optB88-vdW and 0.27 (30%) in RPBE. These are too few for a pass.", "A lower arrangement may exist. A fragment that is no step's reactant has seldom had such a start.", "Of 161 random states and tops on covered faces, a search twice as long from another seed found one lower by over 0.1 eV for 29 (18%), by 1.12 eV at most, and only a higher one for 25. It found one for 1 of the 2 that had none.", "In 14 random cases with no spin in the narrower cells, VASP's r²SCAN+rVV10 gave the saddles' heights over their two ends within 0.008 eV of this program's on average (1.0% of their mean size), and 0.04 eV at worst."], "outcome": "The top is a saddle that was converged on DFT's forces, with a negative curvature along its mode. DFT relaxations from its two sides gave the structures before and after it. Those could stop at 0.05 eV/Å, so either may be a shelf and no true minimum.", "top_above_the_reactants_eV": {"covered": {"rev-vdW-DF2": 0.21, "r²SCAN+rVV10": 0.29, "optB88-vdW": 0.22, "RPBE": 0.12, "range": "0.17 eV, 81% of their mean size (0.08 eV without RPBE)"}, "clean": {"rev-vdW-DF2": 0.15, "r²SCAN+rVV10": 0.05, "optB88-vdW": 0.23, "RPBE": 0.27}}, "top_above_the_free_molecule_eV": {"covered": {"rev-vdW-DF2": -1.19, "r²SCAN+rVV10": -1.13, "optB88-vdW": -1.41, "RPBE": 0.55, "range": "1.96 eV, 183% of their mean size (0.28 eV without RPBE)", "signs": "differ, but only by RPBE's"}, "clean": {"rev-vdW-DF2": -1.08, "r²SCAN+rVV10": -1.29, "optB88-vdW": -1.07, "RPBE": 0.25}}, "rise_of_the_top_from_the_clean_face_eV": {"rev-vdW-DF2": -0.11, "r²SCAN+rVV10": 0.16, "optB88-vdW": -0.35, "RPBE": 0.3, "range": "0.65 eV, 283% of their mean size (0.51 eV without RPBE)", "signs": "differ"}, "entrance": "PET-MAD pressed the molecule through the layer onto the slab and lifted it off in several ways, and DFT relaxed only the highest point of the lowest one or two, with the height of its centre held and springs that keep its bonds from stretching far, which can raise it. A point whose layer then moved by over 0.8 Å is passed over, so the easiest way in may be lower. It lay 2.2 Å from the slab, and at -0.43 eV against the free molecule in rev-vdW-DF2. So no clear barrier over the gas was seen, but the potential may hide one further in. The layer moved by up to 0.7 Å in that relaxation, so a point further in may lie higher.", "rates": {"about": "By transition-state theory, at kT/h over the highest in free energy of the top and the two sides, with no tunnelling, diffusion or count of equivalent paths. Where two fragments meet, a constant is per site, and is to be multiplied by both coverages. The adsorbate's atoms vibrate harmonically on a rigid slab, with imaginary modes and those under 50 cm⁻¹ raised to that, which understates the entropy of what is loosely bound. They leave out the layer's own vibrations and the entropy of its arrangements. The products apart have no energy here, so no rise to them is counted.", "°C": [200, 300, 400], "forward": {"rev-vdW-DF2_zero_point_change_to_the_top_eV": 0.01, "rev-vdW-DF2_prefactor_over_the_top_at_300_°C_per_s": "8.7e+11", "log10_rate_constant_per_s": {"rev-vdW-DF2": [9.6, 10.0, 10.3], "r²SCAN+rVV10": [8.8, 9.3, 9.7], "optB88-vdW": [9.4, 9.9, 10.2], "RPBE": [10.5, 10.7, 10.9], "range": [1.7, 1.4, 1.2], "range_without_RPBE": [0.8, 0.7, 0.6]}}, "from_the_gas": {"about": "Of an ideal gas that is trapped at every collision, and then either leaves or takes this step, on 15 sites a nm². It assumes a free way to where the path begins, which may be a ready hole in the layer, so the real chance may be orders of magnitude lower.", "collisions_per_site_and_s_at_10_Pa": [7600.0, 6900.0, 6300.0], "log10_chance_per_collision_if_the_way_in_is_free": {"rev-vdW-DF2": [0.0, 0.0, 0.0], "r²SCAN+rVV10": [0.0, 0.0, 0.0], "optB88-vdW": [0.0, 0.0, 0.0], "RPBE": [-13.0, -11.8, -11.0], "range": [13.0, 11.8, 11.0], "range_without_RPBE": [0.0, 0.0, 0.0]}}}, "in_rev-vdW-DF2": {"apart": {"Al(C2H5)3*": "Al to 2 Al; C to 1 Al"}, "along_the_path": {"before": {"eV_against_the_top_on_the_structures_mesh": -0.17, "parting_Al1–C16_Å": 2.11, "bonded": "Al to 3 Al; C to 1 Al (×2)"}, "top": {"eV_against_the_top_on_the_structures_mesh": 0.0, "parting_Al1–C16_Å": 3.16, "bonded": "Al to 2 Al; C to 1 Al"}, "after": {"eV_against_the_top_on_the_structures_mesh": -0.16, "parting_Al1–C16_Å": 4.13, "bonded": "Al to 3 Al and 1 Cu; C to 1 Al (×2)"}}, "at_the_top": {"bonds_to_the_slab_Å": {"Al1–Al(s)": [2.55, 2.87], "C16–Al(s)": [2.04]}, "own_bonds_Å": {"Al1–C2": 2.05, "C2–C5": 1.53, "Al1–C9": 1.98, "C9–C12": 1.53, "C16–C19": 1.53}, "bader_charge_e": "not given, as its basins were doubtful", "work_function_eV": {"the_layer_alone": 4.77, "with_it": 4.71}, "wavenumbers_cm-1": "27i 65 68 84 94 101 106 127 133 149 162 164 209 218 220 229 251 290 424 486 516 555 567 591 862 870 902 917 934 938 975 978 1001 1132 1152 1163 1184 1191 1214 1352 1360 1363 1366 1385 1397 1425 1426 1437 1440 1441 1448 2861 2896 2899 2908 2916 2919 2919 2936 2956 2964 2969 2970 2971 2994 3015", "to_the_nearest_spectators_Å": ["H10–F(l) 2.47", "H15–O(l) 2.60"], "structure_Å": "Al1 0.00 0.00 1.76; C2 -1.37 1.39 2.38; H3 -1.58 2.38 1.93; H4 -0.70 1.66 3.22; C5 -2.66 0.78 2.94; H6 -3.38 0.53 2.14; H7 -2.47 -0.15 3.49; H8 -3.17 1.48 3.62; C9 0.59 -1.02 3.35; H10 -0.31 -1.25 3.95; H11 1.14 -0.26 3.93; C12 1.45 -2.27 3.16; H13 0.91 -3.05 2.61; H14 1.76 -2.70 4.13; H15 2.38 -2.05 2.60; C16 2.18 2.25 2.16; H17 2.36 3.32 2.37; H18 1.28 2.02 2.76; C19 3.36 1.41 2.66; H20 3.25 0.34 2.41; H21 3.48 1.47 3.76; H22 4.31 1.74 2.21; Al(s) 1.01 -0.59 -0.51; Al(s) -1.55 1.44 -0.19; Al(s) 1.83 2.10 0.16; F(l) -1.66 -3.28 3.60; O(l) 4.72 -2.58 1.61"}}, "notes": ["Some of the clean face's values are from a cell of another width.", "In RPBE the reactant lies above the free molecule at this structure, so barriers and rates from that state mean little there."], "notes_on_the_results": {"doubts": ["Al(C2H5)3*, with the layer, moves an atom of the slab by about 0.92 Å, so it doesn't simply lie on the face as that was cut.", "The top, with the layer, moves an atom of the slab by about 0.79 Å, so it doesn't simply lie on the face as that was cut."]}, "run_times": ["a search for a fragment's layers with the learned potential PET-MAD (208 atoms): 3,384 s on 16 vCPUs (AMD EPYC).", "anneals by molecular dynamics, and relaxations with a learned potential, and not DFT (138 atoms): 66 s on one shared H100.", "relaxations with a learned potential, and not DFT (138 atoms): 2 s on one shared H100.", "rev-vdW-DF2 relaxation of a slab in our DFT code, 5 runs (138 atoms): 101 to 178 s each on 16 vCPUs (AMD EPYC).", "rev-vdW-DF2 single point on a slab in our DFT code, with a search for lower electronic states, 3 runs (138 to 160 atoms): 42 to 535 s each on 16 vCPUs (AMD EPYC, Intel Xeon).", "a search for a fragment's poses with the learned potential PET-MAD (132 atoms): 2,181 s on 16 vCPUs (AMD EPYC).", "a search for a step's saddles with the learned potential PET-MAD, 2 runs (132 to 160 atoms): 1,616 to 2,499 s each on 16 vCPUs (AMD EPYC).", "a search for a fragment's poses among spectators with the learned potential PET-MAD (160 atoms): 2,500 s on 16 vCPUs (Intel Xeon).", "rev-vdW-DF2 search for a saddle and its ends in our DFT code, with the learned potential PET-MAD choosing the steps (160 atoms): 4,187 s on 16 vCPUs (AMD EPYC).", "r²SCAN+rVV10 single point on a slab in our DFT code, with a search for lower electronic states, 2 runs (138 to 160 atoms): 188 to 385 s each on 16 vCPUs (AMD EPYC).", "optB88-vdW single point on a slab in our DFT code, with a search for lower electronic states, 2 runs (138 to 160 atoms): 84 to 101 s each on 16 vCPUs (AMD EPYC).", "RPBE single point on a slab in our DFT code, with a search for lower electronic states, 2 runs (138 to 160 atoms): 67 to 153 s each on 16 vCPUs (AMD EPYC, Intel Xeon).", "rev-vdW-DF2 force constants of an adsorbate by finite differences in our DFT code, 4 runs (160 atoms): 751 to 1,893 s each on 16 vCPUs (AMD EPYC, Intel Xeon)."]}